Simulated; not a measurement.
{"material": "Ni₅Ga₃ on β-Ga₂O₃(010)", "family": "contacts to zinc oxide and gallium oxide", "design": {"semiconductor": "beta-Ga2O3", "face": "(010)", "contact": "Ni5Ga3"}, "name": "Ni₅Ga₃ on β-Ga₂O₃(010)", "semiconductor": "beta-Ga2O3", "semiconductor_face": "(010)", "contact": "Ni5Ga3", "contact_structure": "relaxed from COD 1523251", "contact_space_group": "Cmmm", "spin": "none, so any magnetic order is left out", "terminating_element": null, "segregated_element": null, "method": "Periodic cells of alternating semiconductor and contact, each with two interfaces and its own orientation of the contact, which takes the strain. The learned potential PET-MAD chose each cell's endings and arrangement. The DFT code then relaxed all but the semiconductor's middle in r²SCAN (PAW, 480 eV). A barrier joins r²SCAN's Fermi level to the bulk's HSE06 band edges through the electrostatic potential in that middle. It and the interface energy are means of the cell's two interfaces. The interface energy is against the bulk semiconductor and the strained contact, whose strain energy is the learned potential's, at the chemical potentials given, which are in the middle of any range that is left free, and against the pure element for any added atoms. That with no reservoir has each cell at the potentials that favour it least, of those that the two crystals allow. A relaxation has settled once its forces are under 0.12 eV/Å and the next step promises under 0.03 eV, or once they are under 0.35 eV/Å and two steps have gained under 0.03 eV.", "check_against_measurements": {"summary": "This method failed its comparison with measurements on such contacts. Against published electron barriers of 28 contacts on ZnO and β-Ga₂O₃, it was 0.57 eV off (root mean square), and 0.28 eV too low on average. The difference between two contacts was 0.75 eV off, which is worse than the 0.25 eV of predicting none, as it makes barriers vary with the metal far more than measured ones do. Compounds and interface energies are unchecked. That comparison came before the search was made to favour stoichiometric faces, and a rerun of most of its cases was still worse than predicting none. The calculated gaps of ZnO and β-Ga₂O₃ are only 2.50 and 4.19 eV, against a measured 3.35 (as quoted in Allen's thesis, University of Canterbury, 2008) and 4.88 (as quoted by Mock et al., Physical Review B 96, 245205, 2017), so hole barriers are probably too low. So these values are this method's, and aren't known to be a real contact's.", "properties": {}}, "notes": ["with one cell, the barrier is that of the arrangement found, and another search could give a different one", "every interface is clean and at 0 K; the search lets the outer 3 to 4 Å of each crystal mix, which for a reactive metal can take up most or all of the contact, as that may be only 11 Å thick", "the search is short and can miss the lowest arrangement, and the barriers have no image lowering or band bending", "the k-mesh is shifted to leave out the zone's centre, so states at a band's very edge aren't sampled; a negative barrier means that the Fermi level lies in the band, and its size is rough", "in choosing the cells, any more or less O than a stoichiometric face has was priced at whichever end of the semiconductor's range of chemical potentials favours it least"], "caution": "Some of these results are doubtful; see the notes after them.", "electron_barrier_eV": 0.91, "hole_barrier_eV": 3.27, "hse06_band_gap_eV": 4.19, "interface_energy_J_per_m2": 1.89, "interface_energy_with_no_reservoir_J_per_m2": 2.0, "values_are": "means over the cells", "cells_without_a_result": 0, "barrier_standard_error_eV": 0.29, "barrier_standard_error_is": "from the difference between a cell's two interfaces", "chemical_potentials_against_the_elements_eV": {"Ga": -0.48, "O": -3.16, "Ni": -0.29}, "cells": [{"contact_face": "(201)", "contact_strains_percent": [0.2, -7.0], "area_angstrom2": 69.1, "formula": "Ga93Ni45O96", "electron_barrier_eV": 0.91, "hole_barrier_eV": 3.27, "interface_energy_J_per_m2": 1.89, "rough_electron_barriers_at_the_semiconductors_upper_and_lower_faces_from_the_field_in_its_middle_eV": [0.62, 1.2], "k_mesh": [6, 2, 1], "largest_force_eV_per_angstrom": 0.045, "relaxation_settled": true, "thickest_mixed_layer_angstrom": 0.0, "contact_atoms": 74, "contact_atoms_over_3.6_angstrom_from_the_semiconductors": 49, "structure_from_the_learned_potential": {"lattice_angstrom": [[5.808, 0.0, 0.0], [2.884, 11.902, 0.0], [-1.656, -0.515, 37.294]], "species": ["Ni", "Ga", "Ni", "Ga", "Ni", "Ni", "Ni", "Ni", "Ni", "Ni", "Ni", "Ni", "Ga", "Ga", "Ga", "Ga", "Ni", "Ni", "Ga", "Ni", "Ga", "Ni", "O", "Ga", "Ga", "O", "O", "O", "O", "O", "Ga", "Ga", "Ga", "O", "Ga", "O", "O", "Ga", "Ga", "O", "O", "O", "O", "O", "O", "Ga", "Ga", "O", "O", "O", "Ga", "Ga", "Ga", "Ga", "Ga", "Ga", "O", "O", "O", "O", "O", "O", "Ga", "Ga", "Ga", "Ga", "O", "O", "O", "O", "O", "O", "Ga", "Ga", "Ga", "Ga", "O", "O", "O", "O", "O", "O", "Ga", "Ga", "Ga", "Ga", "O", "O", "O", "O", "O", "O", "Ga", "Ga", "Ga", "Ga", "O", "O", "O", "O", "O", "O", "Ga", "Ga", "Ga", "Ga", "O", "O", "O", "O", "O", "O", "Ga", "Ga", "Ga", "Ga", "O", "O", "O", "O", "O", "O", "Ga", "Ga", "Ga", "Ga", "O", "O", "O", "O", "O", "O", "Ga", "Ga", "Ga", "Ga", "O", "O", "O", "O", "O", "O", "Ga", "Ga", "O", "O", "Ga", "Ga", "O", "O", "O", "O", "Ga", "Ga", "O", "O", "O", "O", "O", "Ga", "O", "Ga", "O", "O", "Ga", "Ga", "Ga", "O", "O", "O", "Ga", "O", "Ga", "O", "Ga", "O", "O", "O", "O", "O", "Ga", "Ga", "Ga", "Ga", "Ga", "Ni", "Ni", "Ni", "Ga", "Ga", "Ni", "Ni", "Ni", "Ni", "Ni", "Ni", "Ga", "Ga", "Ni", "Ni", "Ga", "Ga", "Ni", "Ni", "Ga", "Ga", "Ni", "Ni", "Ni", "Ni", "Ga", "Ga", "Ni", "Ni", "Ni", "Ni", "Ga", "Ga", "Ni", "Ni", "Ga", "Ga", "Ni", "Ni", "Ni", "Ni", "Ga", "Ga", "Ni", "Ni", "Ni", "Ni", "Ga", "Ga"], "cartesian_positions_angstrom": [[6.635, 10.943, -14.924], [1.825, 0.528, -14.88], [2.316, 4.947, -14.767], [6.381, 6.432, -14.616], [2.749, 9.401, -14.647], [4.134, 3.456, -14.559], [4.688, 7.935, -14.43], [5.94, 1.944, -14.186], [3.68, 1.194, -13.676], [4.689, 10.442, -13.551], [6.033, 4.346, -13.374], [2.461, 7.266, -13.359], [2.133, 2.932, -13.307], [4.151, 5.669, -13.26], [8.344, 11.444, -13.325], [6.658, 9.124, -13.224], [1.475, 0.782, -12.441], [6.089, 6.838, -12.295], [4.1, 8.664, -12.265], [2.144, 5.081, -12.194], [4.735, 2.476, -12.02], [6.381, 11.34, -11.991], [4.491, 0.837, -11.009], [5.849, 4.952, -10.796], [2.675, 6.827, -10.759], [1.832, 0.006, -10.706], [4.456, 3.722, -10.6], [1.69, 3.917, -10.584], [4.158, 8.004, -10.531], [6.935, 7.911, -10.524], [7.178, 9.799, -10.521], [1.508, 1.97, -10.425], [4.313, 10.889, -9.206], [2.642, 10.122, -9.19], [4.421, 1.129, -9.181], [5.762, 5.865, -9.169], [2.87, 5.957, -9.129], [5.585, 7.781, -9.102], [3.07, 4.065, -9.106], [5.835, 9.815, -9.09], [6.064, 1.926, -9.041], [2.834, 2.098, -9.042], [4.293, 0.075, -7.665], [4.385, 11.843, -7.625], [7.094, 8.03, -7.625], [5.83, 4.849, -7.616], [2.851, 7.024, -7.613], [4.458, 7.912, -7.585], [4.224, 3.969, -7.581], [1.608, 3.888, -7.58], [7.281, 10.038, -7.569], [1.41, 1.881, -7.503], [4.332, 10.826, -6.084], [4.355, 1.063, -6.089], [2.989, 4.081, -6.062], [5.704, 7.825, -6.066], [2.715, 9.96, -6.103], [5.956, 1.952, -6.066], [5.916, 9.84, -6.09], [2.776, 2.054, -6.066], [2.843, 6.004, -6.088], [5.851, 5.9, -6.1], [5.802, 4.873, -4.557], [2.89, 7.029, -4.557], [7.328, 10.013, -4.557], [1.364, 1.888, -4.557], [4.192, 3.996, -4.557], [4.5, 7.906, -4.557], [1.58, 3.888, -4.557], [7.111, 8.013, -4.557], [4.309, 0.045, -4.557], [4.382, 11.857, -4.557], [4.339, 10.824, -3.038], [4.352, 1.078, -3.038], [2.982, 4.062, -3.038], [5.709, 7.839, -3.038], [2.729, 9.947, -3.038], [5.962, 1.955, -3.038], [5.926, 9.839, -3.038], [2.766, 2.062, -3.038], [2.847, 5.996, -3.038], [5.844, 5.906, -3.038], [5.802, 4.873, -1.519], [2.89, 7.029, -1.519], [7.328, 10.013, -1.519], [1.364, 1.888, -1.519], [4.192, 3.996, -1.519], [4.5, 7.906, -1.519], [1.58, 3.888, -1.519], [7.111, 8.013, -1.519], [4.309, 0.045, -1.519], [4.382, 11.857, -1.519], [4.339, 10.824, 0.0], [4.352, 1.078, 0.0], [2.982, 4.062, 0.0], [5.709, 7.839, 0.0], [2.729, 9.947, 0.0], [5.962, 1.955, 0.0], [5.926, 9.839, 0.0], [2.766, 2.062, 0.0], [2.847, 5.996, 0.0], [5.844, 5.906, 0.0], [5.802, 4.873, 1.519], [2.89, 7.029, 1.519], [7.328, 10.013, 1.519], [1.364, 1.888, 1.519], [4.192, 3.996, 1.519], [4.5, 7.906, 1.519], [1.58, 3.888, 1.519], [7.111, 8.013, 1.519], [4.309, 0.045, 1.519], [4.382, 11.857, 1.519], [4.339, 10.824, 3.038], [4.352, 1.078, 3.038], [2.982, 4.062, 3.038], [5.709, 7.839, 3.038], [2.729, 9.947, 3.038], [5.962, 1.955, 3.038], [5.926, 9.839, 3.038], [2.766, 2.062, 3.038], [2.847, 5.996, 3.038], [5.844, 5.906, 3.038], [5.802, 4.873, 4.557], [2.89, 7.029, 4.557], [7.328, 10.013, 4.557], [1.364, 1.888, 4.557], [4.192, 3.996, 4.557], [4.5, 7.906, 4.557], [1.58, 3.888, 4.557], [7.111, 8.013, 4.557], [4.309, 0.045, 4.557], [4.382, 11.857, 4.557], [4.347, 10.842, 6.092], [4.348, 1.08, 6.074], [2.986, 4.057, 6.061], [5.713, 7.833, 6.03], [2.737, 9.957, 6.085], [5.958, 1.962, 6.092], [5.929, 9.845, 6.096], [2.763, 2.068, 6.104], [2.84, 5.984, 6.078], [5.848, 5.895, 6.098], [7.339, 10.045, 7.576], [1.35, 1.88, 7.596], [4.477, 7.912, 7.54], [7.115, 8.015, 7.58], [2.88, 7.018, 7.586], [5.799, 4.862, 7.62], [1.571, 3.875, 7.632], [4.191, 3.979, 7.617], [4.304, 0.071, 7.624], [4.399, 11.86, 7.644], [5.708, 7.844, 8.973], [2.969, 4.058, 9.1], [2.759, 9.967, 9.094], [2.81, 5.97, 9.109], [5.816, 5.914, 9.151], [5.945, 9.831, 9.122], [5.956, 1.955, 9.152], [4.338, 1.087, 9.156], [2.759, 2.089, 9.174], [4.373, 10.838, 9.188], [4.406, 7.907, 10.481], [7.152, 8.019, 10.547], [7.406, 10.048, 10.587], [1.34, 1.835, 10.639], [2.855, 6.953, 10.656], [4.346, 0.055, 10.689], [1.469, 3.919, 10.717], [4.124, 4.112, 10.729], [5.742, 4.949, 10.732], [4.429, 11.811, 10.76], [5.688, 7.907, 11.784], [2.8, 2.139, 12.038], [2.816, 4.074, 12.135], [5.96, 9.694, 12.1], [2.843, 9.932, 12.123], [5.993, 1.858, 12.231], [5.806, 6.13, 12.232], [2.769, 6.003, 12.242], [4.33, 0.987, 12.312], [4.463, 10.901, 12.441], [1.542, 1.783, 13.605], [7.188, 6.053, 13.593], [7.55, 9.9, 13.625], [6.08, 11.859, 14.073], [1.56, 3.935, 14.798], [3.934, 11.299, 14.884], [3.644, 6.818, 14.926], [5.094, 0.841, 14.985], [5.396, 5.381, 15.063], [5.686, 9.641, 15.105], [7.488, 8.025, 15.103], [3.316, 2.367, 15.233], [1.137, 1.733, 16.154], [7.599, 10.581, 16.133], [5.293, 3.36, 16.187], [3.668, 9.223, 16.177], [3.32, 4.664, 16.292], [5.39, 7.583, 16.35], [7.175, 5.949, 16.403], [2.812, 0.043, 16.404], [4.77, 1.107, 17.358], [3.251, 6.997, 17.446], [3.024, 2.549, 17.573], [7.302, 8.46, 17.508], [5.157, 5.471, 17.64], [3.668, 11.434, 17.486], [1.237, 3.954, 17.734], [5.523, 9.876, 17.661], [0.771, 1.708, 18.771], [5.081, 7.623, 18.853], [4.892, 3.353, 18.879], [3.372, 9.282, 18.767], [7.045, 6.323, 18.898], [2.699, 0.38, 18.823], [3.187, 5.012, 18.881], [7.499, 10.955, 18.726], [2.712, 2.753, 19.937], [7.036, 8.656, 19.904], [6.766, 4.207, 20.142], [5.263, 10.108, 20.017], [3.131, 7.166, 20.151], [4.601, 1.214, 20.083], [5.015, 5.651, 20.322], [3.532, 11.585, 20.13], [4.499, 3.319, 21.44], [3.058, 9.326, 21.3], [2.854, 5.029, 21.434], [7.125, 10.917, 21.231], [5.034, 8.031, 21.404], [0.676, 2.089, 21.344], [6.988, 6.711, 21.441], [2.637, 0.769, 21.325]]}, "structure_relaxed_in_r2scan": {"lattice_angstrom": [[5.808, 0.0, 0.0], [2.884, 11.902, 0.0], [-1.619, -0.572, 37.386]], "species": ["Ni", "Ga", "Ni", "Ga", "Ni", "Ni", "Ni", "Ni", "Ni", "Ni", "Ni", "Ni", "Ga", "Ga", "Ga", "Ga", "Ni", "Ni", "Ga", "Ni", "Ga", "Ni", "O", "Ga", "Ga", "O", "O", "O", "O", "O", "Ga", "Ga", "Ga", "O", "Ga", "O", "O", "Ga", "Ga", "O", "O", "O", "O", "O", "O", "Ga", "Ga", "O", "O", "O", "Ga", "Ga", "Ga", "Ga", "Ga", "Ga", "O", "O", "O", "O", "O", "O", "Ga", "Ga", "Ga", "Ga", "O", "O", "O", "O", "O", "O", "Ga", "Ga", "Ga", "Ga", "O", "O", "O", "O", "O", "O", "Ga", "Ga", "Ga", "Ga", "O", "O", "O", "O", "O", "O", "Ga", "Ga", "Ga", "Ga", "O", "O", "O", "O", "O", "O", "Ga", "Ga", "Ga", "Ga", "O", "O", "O", "O", "O", "O", "Ga", "Ga", "Ga", "Ga", "O", "O", "O", "O", "O", "O", "Ga", "Ga", "Ga", "Ga", "O", "O", "O", "O", "O", "O", "Ga", "Ga", "Ga", "Ga", "O", "O", "O", "O", "O", "O", "Ga", "Ga", "O", "O", "Ga", "Ga", "O", "O", "O", "O", "Ga", "Ga", "O", "O", "O", "O", "O", "Ga", "O", "Ga", "O", "O", "Ga", "Ga", "Ga", "O", "O", "O", "Ga", "O", "Ga", "O", "Ga", "O", "O", "O", "O", "O", "Ga", "Ga", "Ga", "Ga", "Ga", "Ni", "Ni", "Ni", "Ga", "Ga", "Ni", "Ni", "Ni", "Ni", "Ni", "Ni", "Ga", "Ga", "Ni", "Ni", "Ga", "Ga", "Ni", "Ni", "Ga", "Ga", "Ni", "Ni", "Ni", "Ni", "Ga", "Ga", "Ni", "Ni", "Ni", "Ni", "Ga", "Ga", "Ni", "Ni", "Ga", "Ga", "Ni", "Ni", "Ni", "Ni", "Ga", "Ga", "Ni", "Ni", "Ni", "Ni", "Ga", "Ga"], "cartesian_positions_angstrom": [[6.619, 10.958, -14.985], [1.806, 0.524, -14.902], [2.306, 4.954, -14.835], [6.38, 6.43, -14.612], [2.748, 9.435, -14.698], [4.103, 3.46, -14.564], [4.697, 7.946, -14.48], [5.932, 1.938, -14.184], [3.644, 1.209, -13.687], [4.705, 10.444, -13.535], [5.997, 4.324, -13.399], [2.484, 7.309, -13.396], [2.105, 2.952, -13.307], [4.143, 5.678, -13.255], [8.34, 11.46, -13.38], [6.688, 9.15, -13.232], [1.487, 0.748, -12.446], [6.105, 6.862, -12.326], [4.171, 8.603, -12.284], [2.114, 5.129, -12.263], [4.724, 2.489, -12.033], [6.426, 11.354, -12.002], [4.518, 0.854, -10.997], [5.882, 4.956, -10.818], [2.65, 6.827, -10.768], [1.86, 0.029, -10.672], [4.49, 3.719, -10.579], [1.717, 3.898, -10.572], [4.104, 8.052, -10.503], [6.91, 7.915, -10.495], [7.165, 9.797, -10.513], [1.507, 1.962, -10.416], [4.309, 10.895, -9.204], [2.636, 10.13, -9.173], [4.425, 1.128, -9.18], [5.755, 5.867, -9.171], [2.863, 5.953, -9.127], [5.542, 7.783, -9.125], [3.106, 4.065, -9.142], [5.826, 9.815, -9.062], [6.065, 1.924, -9.018], [2.842, 2.1, -9.015], [4.29, 0.073, -7.656], [4.386, 11.848, -7.614], [7.09, 8.028, -7.594], [5.835, 4.861, -7.626], [2.839, 7.01, -7.618], [4.451, 7.894, -7.576], [4.224, 3.987, -7.577], [1.606, 3.893, -7.555], [7.278, 10.033, -7.576], [1.419, 1.891, -7.507], [4.331, 10.828, -6.091], [4.358, 1.061, -6.097], [2.988, 4.08, -6.081], [5.706, 7.826, -6.082], [2.71, 9.971, -6.09], [5.962, 1.941, -6.054], [5.916, 9.842, -6.073], [2.778, 2.053, -6.048], [2.842, 6.003, -6.078], [5.845, 5.9, -6.09], [5.802, 4.873, -4.557], [2.89, 7.029, -4.557], [7.328, 10.013, -4.557], [1.364, 1.888, -4.557], [4.192, 3.996, -4.557], [4.5, 7.906, -4.557], [1.58, 3.888, -4.557], [7.111, 8.013, -4.557], [4.309, 0.045, -4.557], [4.382, 11.857, -4.557], [4.339, 10.824, -3.038], [4.352, 1.078, -3.038], [2.982, 4.062, -3.038], [5.709, 7.839, -3.038], [2.729, 9.947, -3.038], [5.962, 1.955, -3.038], [5.926, 9.839, -3.038], [2.766, 2.062, -3.038], [2.847, 5.996, -3.038], [5.844, 5.906, -3.038], [5.802, 4.873, -1.519], [2.89, 7.029, -1.519], [7.328, 10.013, -1.519], [1.364, 1.888, -1.519], [4.192, 3.996, -1.519], [4.5, 7.906, -1.519], [1.58, 3.888, -1.519], [7.111, 8.013, -1.519], [4.309, 0.045, -1.519], [4.382, 11.857, -1.519], [4.339, 10.824, 0.0], [4.352, 1.078, 0.0], [2.982, 4.062, 0.0], [5.709, 7.839, 0.0], [2.729, 9.947, 0.0], [5.962, 1.955, 0.0], [5.926, 9.839, 0.0], [2.766, 2.062, 0.0], [2.847, 5.996, 0.0], [5.844, 5.906, 0.0], [5.802, 4.873, 1.519], [2.89, 7.029, 1.519], [7.328, 10.013, 1.519], [1.364, 1.888, 1.519], [4.192, 3.996, 1.519], [4.5, 7.906, 1.519], [1.58, 3.888, 1.519], [7.111, 8.013, 1.519], [4.309, 0.045, 1.519], [4.382, 11.857, 1.519], [4.339, 10.824, 3.038], [4.352, 1.078, 3.038], [2.982, 4.062, 3.038], [5.709, 7.839, 3.038], [2.729, 9.947, 3.038], [5.962, 1.955, 3.038], [5.926, 9.839, 3.038], [2.766, 2.062, 3.038], [2.847, 5.996, 3.038], [5.844, 5.906, 3.038], [5.802, 4.873, 4.557], [2.89, 7.029, 4.557], [7.328, 10.013, 4.557], [1.364, 1.888, 4.557], [4.192, 3.996, 4.557], [4.5, 7.906, 4.557], [1.58, 3.888, 4.557], [7.111, 8.013, 4.557], [4.309, 0.045, 4.557], [4.382, 11.857, 4.557], [4.347, 10.843, 6.101], [4.35, 1.075, 6.084], [2.981, 4.054, 6.066], [5.716, 7.842, 6.045], [2.732, 9.968, 6.08], [5.965, 1.946, 6.084], [5.931, 9.85, 6.076], [2.763, 2.06, 6.081], [2.843, 5.987, 6.072], [5.844, 5.902, 6.083], [7.341, 10.044, 7.594], [1.356, 1.873, 7.605], [4.483, 7.913, 7.54], [7.117, 8.021, 7.568], [2.884, 7.019, 7.59], [5.801, 4.871, 7.608], [1.573, 3.878, 7.599], [4.195, 3.985, 7.59], [4.306, 0.068, 7.622], [4.394, 11.852, 7.645], [5.712, 7.854, 8.994], [2.972, 4.054, 9.079], [2.752, 9.983, 9.106], [2.825, 5.973, 9.099], [5.828, 5.923, 9.119], [5.947, 9.836, 9.104], [5.96, 1.934, 9.137], [4.338, 1.073, 9.171], [2.758, 2.076, 9.14], [4.373, 10.842, 9.21], [4.429, 7.895, 10.494], [7.164, 8.012, 10.536], [7.408, 10.05, 10.628], [1.331, 1.835, 10.648], [2.872, 6.951, 10.661], [4.338, 0.058, 10.702], [1.491, 3.918, 10.631], [4.168, 4.083, 10.65], [5.765, 4.96, 10.703], [4.428, 11.818, 10.768], [5.72, 7.895, 11.815], [2.799, 2.178, 12.036], [2.852, 4.071, 12.032], [5.951, 9.692, 12.067], [2.829, 9.943, 12.154], [5.995, 1.885, 12.219], [5.823, 6.105, 12.194], [2.778, 5.946, 12.212], [4.326, 1.003, 12.34], [4.47, 10.899, 12.473], [1.528, 1.794, 13.643], [7.184, 5.971, 13.615], [7.544, 9.935, 13.684], [6.048, 11.875, 14.092], [1.504, 3.918, 14.861], [3.905, 11.343, 14.897], [3.592, 6.847, 14.95], [5.059, 0.866, 14.975], [5.367, 5.452, 15.116], [5.671, 9.66, 15.141], [7.389, 7.977, 15.06], [3.284, 2.38, 15.272], [1.096, 1.739, 16.191], [7.59, 10.626, 16.147], [5.268, 3.391, 16.187], [3.636, 9.248, 16.158], [3.296, 4.674, 16.305], [5.338, 7.608, 16.398], [7.15, 5.959, 16.456], [2.779, 0.053, 16.428], [4.756, 1.101, 17.362], [3.23, 6.975, 17.484], [3.016, 2.551, 17.603], [7.3, 8.467, 17.493], [5.146, 5.463, 17.685], [3.665, 11.42, 17.521], [1.22, 3.939, 17.759], [5.524, 9.879, 17.676], [0.759, 1.676, 18.796], [5.078, 7.587, 18.89], [4.881, 3.342, 18.925], [3.376, 9.252, 18.786], [7.051, 6.302, 18.947], [2.697, 0.36, 18.86], [3.197, 5.004, 18.946], [7.517, 10.955, 18.758], [2.708, 2.724, 19.977], [7.05, 8.631, 19.926], [6.763, 4.173, 20.176], [5.273, 10.078, 20.042], [3.142, 7.147, 20.206], [4.605, 1.192, 20.105], [5.036, 5.635, 20.404], [3.549, 11.552, 20.186], [4.497, 3.255, 21.514], [3.07, 9.291, 21.364], [2.874, 4.989, 21.508], [7.135, 10.896, 21.254], [5.064, 8.011, 21.451], [0.681, 2.04, 21.389], [7.014, 6.683, 21.51], [2.67, 0.766, 21.408]]}}], "notes_on_the_results": {"notes": ["the search could add or remove atoms at the chemical potentials given, as if from a reservoir, and the interface energy includes what that gained; had the two crystals been their only source, with pure elements left over, the same cells would give 2.00 J/m², or less if those elements reacted in turn", "the valence edge is the highest level on the k-mesh, without spin–orbit coupling, so the gap and the hole barrier may be a little over this method's converged values"]}, "run_times": ["structure search with the learned potential PET-MAD (234 atoms): 1,458 s on 16 vCPUs (AMD EPYC).", "r²SCAN relaxation (234 atoms): 1,031 s on 16 vCPUs (Intel Xeon).", "r²SCAN single point (234 atoms): 2,233 s on 16 vCPUs (Intel Xeon)."]}